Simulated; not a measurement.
{"material": "amorphous La₈₈Si₁₂ oxide", "nominal_atomic_percent": {"La": 34.38, "O": 60.94, "Si": 4.69}, "how_its_cells_were_made": "The learned potential PET-MAD-S 1.6 cooled 6 melts of about 99 atoms (starting temperature 3400 to 4100 K) at 75 to 91 K/ps, with its pressure corrected to DFT's, to 45% of their starting temperature, and then to 300 K in a few ps. VASP, in r²SCAN+rVV10 without spin, then relaxed each glass's atoms and volume at 0 K. Springs kept the hot anions from pairing. So fast a quench leaves more disorder than a real glass has, and the composition may really crystallise or unmix.", "cell": "Number 5 of 6. One cell's values scatter about the glass's.", "atoms_in_the_cell": {"La": 34, "O": 59, "Si": 4}, "structure": {"method": "A learned potential's quench, last relaxed in r²SCAN+rVV10 by our DFT code.", "cubic_cell_side_angstrom": 11.711, "positions_angstrom": {"La": [[9.08, 6.03, 7.5], [8.99, 5.93, 11.54], [4.66, 3.11, 11.62], [9.3, 3.28, 5.2], [1.32, 9.22, 2.75], [0.79, 5.46, 5.83], [6.5, 8.35, 1.41], [3.74, 2.96, 7.92], [6.22, 1.59, 5.45], [4.16, 10.72, 4.17], [10.27, 10.26, 0.04], [1.68, 1.33, 0.64], [9.34, 7.42, 3.58], [11.67, 7.92, 9.27], [7.75, 8.71, 9.62], [2.98, 9.16, 10.83], [5.93, 5.48, 6.02], [9.25, 11.58, 7.83], [5.17, 11.23, 8.45], [3.11, 7.98, 7.52], [9.18, 11.38, 3.91], [7.11, 8.99, 5.97], [1.38, 4.43, 10.65], [11.7, 4.01, 2.56], [3.69, 3.36, 3.65], [9.81, 2.34, 11.34], [7.33, 4.11, 2.2], [4.99, 6.35, 9.79], [7.17, 0.33, 1.02], [11.67, 9.49, 6.02], [3.39, 6.08, 1.59], [1.1, 0.29, 8.78], [1.13, 1.25, 5.14], [7.38, 2.95, 9.02]], "O": [[4.7, 8.05, 5.47], [0.72, 8.66, 0.21], [6.99, 7.16, 7.89], [9.56, 4.11, 1.43], [4.13, 5.88, 7.57], [4.58, 8.91, 9.02], [0.4, 11.65, 11.09], [4.17, 1.19, 1.35], [8.06, 6.8, 5.42], [2.08, 7.53, 5.18], [0.89, 6.73, 2.02], [7.78, 9.24, 3.52], [9.47, 0.28, 1.33], [5.8, 1.65, 7.81], [4.31, 7.8, 0.29], [10.21, 7.76, 1.16], [2.71, 10.71, 1.31], [9.34, 9.92, 5.97], [8.54, 1.19, 5.91], [10.75, 3.88, 6.96], [11.39, 2.47, 9.25], [8.56, 1.02, 9.8], [7.09, 3.67, 4.38], [3.93, 5.86, 4.14], [7.75, 6.46, 2.1], [7.32, 10.29, 7.99], [5.07, 4.43, 1.83], [1.29, 2.39, 7.21], [3.54, 8.27, 3.11], [5.33, 3.94, 9.51], [6.9, 7.01, 11.08], [7.74, 4.18, 7.03], [9.03, 4.2, 10.06], [3.49, 5.14, 11.2], [4.56, 11.15, 11.11], [11.57, 6.18, 11.31], [1.53, 3.66, 4.5], [11.33, 7.25, 7.02], [2.29, 3.8, 1.72], [4.66, 3.45, 5.88], [10.7, 5.32, 4.39], [10.97, 9.41, 3.62], [1.77, 10.57, 4.57], [7.24, 0.76, 3.3], [1.34, 9.59, 8.19], [3.52, 1.17, 4.4], [5.5, 10.95, 5.93], [9.48, 7.12, 9.51], [5.3, 10.56, 1.91], [2.28, 7.29, 9.61], [1.05, 4.66, 8.33], [10.09, 9.87, 9.48], [11.52, 11.7, 6.76], [10.93, 1.92, 3.91], [0.16, 2.96, 0.4], [2.6, 2.34, 10.5], [7.81, 9.8, 0.12], [7.01, 2.57, 0.27], [3.2, 0.58, 8.07]], "Si": [[3.58, 7.4, 4.48], [4.21, 11.32, 0.98], [0.17, 3.31, 7.98], [0.01, 7.28, 0.77]]}}, "density": {"method": "The volume that VASP's r²SCAN+rVV10 gave after the learned potential's quench.", "known_error": "It was 4% from the measured density (root mean square) in 45 oxide glasses and dense films.", "g_per_cm3": 5.97}, "thermal_conductivity": {"method": "Calculated by the harmonic theory of Allen and Feldman, in r²SCAN+rVV10 without spin, by our plane-wave PAW DFT code. That relaxed the cell's atoms again at its volume, to 0.003 eV/Å, and found its force constants by perturbation theory, at 500 eV and Γ. They were interpolated to 4×4×4 wavevectors, with the long-ranged forces of the Born charges. A mode's diffusivity sums its couplings to the others by the heat flux, and we gave that sum's delta function a Gaussian's standard deviation of 0.84 meV, which is four spacings of the lower half of the modes. The modes have Bose–Einstein statistics, and the structure is frozen at every temperature. Anharmonicity, the long free paths of sound waves, any electrons' heat and a film's interfaces are left out.", "known_error": "It usually reads low, and it failed its check on films. For about 55 bulk oxide glasses at room temperature, it gave a median 0.8 of the measured value, and 0.65 to 1.1 for eight in ten. About a quarter of those were measured as diffusivities, which we multiplied by our own heat capacities. For 19 oxide and nitride films the median was 0.8 too, but that range was 0.5 to 1.6, and it predicted the changes between one laboratory's films no better than assuming none. In–Zn and In–Ga–Zn oxides read 0.45 to 0.75, and no oxide of Hf or Zr could be checked. Other temperatures are nearly unchecked, and the cold values can be much lower still, as Si₃N₄'s was at 100 K.", "cautions": ["Some of these results are doubtful; see the notes after them."], "at_300_k_w_per_m_k": 0.694, "along_x_y_and_z_at_300_k_w_per_m_k": [0.705, 0.691, 0.686], "by_temperature_w_per_m_k": {"100 K": 0.43, "150 K": 0.547, "200 K": 0.619, "250 K": 0.664, "300 K": 0.694, "400 K": 0.728, "500 K": 0.746, "600 K": 0.756}, "notes_on_the_results": {"cautions": ["In this cell, some interpolated modes away from Γ are imaginary, and are left out."]}}, "dielectric_response": {"method": "Perturbation theory in r²SCAN+rVV10 by our DFT code, on a shifted 2×2×2 mesh, with the ions' part from the harmonic modes at Γ. One soft mode can dominate that part in a cell.", "known_error": "These weren't themselves checked against measurements. In 356 oxide cells both constants were a median 2% above those of a method in VASP, whose static constant erred by about 25% against measured oxides. That one was 1.6 to 1.8 times too high for five of nine films with much La or Zr, and only 0.4 to 0.6 of the four highest measured constants, those of Nb₂O₅, SrTa₂O₆, LaLuO₃ and a bismuth borate.", "electronic_dielectric_constant": 4.1, "static_dielectric_constant": 25.8, "mean_born_charges_e": {"La": 4.03, "O": -2.53, "Si": 3.03}}, "run_times": ["r²SCAN+rVV10 relaxation, perturbation theory with a field and Allen–Feldman sums in our DFT code (97 atoms): 716 s on 16 vCPUs (AMD EPYC)."]}